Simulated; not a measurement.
{"material": "I4/mmm In(001) on P-4m2 HgCdTe₂(001) [zincblende (100)]", "family": "metals on semiconductors and insulators", "design": {"substrate": "HgCdTe2", "film": "In", "fit": 1}, "method": "One abrupt interface between two stoichiometric slabs in vacuum, at 0 K, with the film strained to the substrate. Indices are on the axes of each space group's standard setting. Each crystal was relaxed beforehand in r²SCAN+rVV10 in VASP. The learned potential PET-MAD ranked its faces and endings, and with D3 chose the arrangement, and but for magnetic metals and some other magnets set the film's thinning and inner displacements and each slab's far face, which DFT holds as they are. r²SCAN+rVV10 in our DFT code (PAW, 480 eV, dipole correction) relaxed up to 6 Å on each side of the interface, and the same atoms of each slab alone, for up to three pairs of endings. The values are those of the pair with the highest work of separation less the cost of its two cuts, which is the potential's less what the bare slabs gain in DFT. Band edges are those of the unstrained bulk crystals in HSE06, plus any spin–orbit shift from r²SCAN in VASP, lined up by the atoms' potentials in each slab's middle, and followed to the interface along any field there.", "check_against_measurements": {"summary": "The barriers were compared with published measurements on 249 pairs, whatever face was measured and with a pair's two barriers related by its measured gap, and were 0.45 eV off for electrons and 0.53 for holes (root mean square), with the largest misses on wide gaps. Their differences between two substrates under one metal beat predicting none, though for electrons only narrowly without the gaps of over 5 eV, but those between two metals on one substrate didn't: they were 0.44 eV off against 0.38, though 70% of those measured at 0.2 eV or more had the right sign. The works were compared with those of 62 pairs, mostly from liquid drops on ceramics or glass and then raised by 28% (the median by which the solid metals' calculated surface energies exceed their liquids' measured surface tensions), and were 0.76 J/m² too high on average, most of all on nitrides, SiC and diamond, and their differences were worse than predicting none (1.04 against 0.54 J/m²). The dipole is unchecked. Where two metals' barriers were calculated to differ by 0.65 eV or more, the measured difference was typically a third of that, so a ranking of metals is the calculation's, and may not hold in real contacts. The 25 electron barriers that were calculated at 0.6 eV or less, with 1.5 eV or more for holes, were 0.5 eV too low on average. About a fifth of the library was added after this comparison: most of its magnets, ordered alloys and semimetals, every crystal of over 24 atoms, and those with Pr, Nd or a noble gas. Eleven electron barriers with those metals, seven of them Cr's, were then 0.77 eV off, or 0.43 without Cr on BN, which was 2.2 eV too low. Three more were stopped unfinished.", "properties": {"electron barrier": {"bar": "missed, with an error in a change of substrate of 0.63 eV, against a bar of 0.40 and 1.31 for predicting no change", "least_change_taken_as_resolved": "0.65 eV"}, "hole barrier": {"bar": "missed, with an error in a change of substrate of 0.80 eV, against a bar of 0.40 and 1.71 for predicting no change", "least_change_taken_as_resolved": "0.8 eV"}}, "failed": {"a barrier's change between two metals on one substrate": "an error of 0.44 eV, against a bar of 0.40 and 0.38 for predicting no change", "work of separation": "an error in a change of 1.04 J/m², against a bar of 0.45 and 0.54 for predicting no change"}}, "warnings": ["Spin–orbit coupling may close or invert HgCdTe₂'s gap, which these edges don't allow for, so they may be out by a few tenths of an eV.", "Under this face, HgCdTe₂'s ordered cell has planes with unlike shares of Hg and Cd, where a random alloy's are alike. So its bare levels and the values belong to this ordering and ending, and needn't be the alloy's.", "HgCdTe₂ is a small ordered cell, which stands for a crystal whose mixed atoms are usually disordered. Its gap and band edges may differ from a random one's by a few tenths of an eV.", "Nothing tests how far the two crystals would react in time, or whether this interface could be grown. Other faces, endings or oxygen contents can give very different values."], "caution": "Some of these results are doubtful; see the notes after them.", "substrate": {"formula": "HgCdTe2", "space_group": "P-4m2", "face": "(001)", "cells_in_the_ending": 2, "outer_planes_before_relaxing": "Hg, Te₂ at 1.6 Å", "on_the_relaxed_bare_face": "each element's outermost atom lies at a depth of 0.0 Å for Hg, 0.1 Å for Te and 1.8 Å for Cd", "hse06_gap_eV": 0.43, "r2scan_rvv10_gap_without_spin_orbit_coupling_eV": 0.29, "spin_orbit_coupling_included": true, "bare_ionisation_energy_eV": 5.08, "bare_electron_affinity_eV": 4.65}, "film": {"formula": "In", "space_group": "I4/mmm", "face": "(001)", "cells_in_the_ending": 1, "outer_planes_before_relaxing": "In, In at 2.4 Å", "note": "The lattice lengths are the unstrained crystal's, and the bare levels the strained film's.", "bare_work_function_eV": 4.02}, "fit": "4 cells of In(001) on 2 of HgCdTe₂(001), with [010] along [110], in 42.5 Å² and 52 atoms; the film is strained by −1.5% and −1.5% in the plane and +3.4% along its normal", "values": {"electron_barrier_eV": -0.08, "hole_barrier_eV": 0.51, "work_of_separation_J_per_m2": 0.42, "shortest_distance_across_A": 2.91, "interface_dipole_eV": -0.55}, "standard_errors": {"electron_barrier_eV": 0.2, "hole_barrier_eV": 0.2, "interface_dipole_eV": 0.2}, "definitions": {"electron_barrier_eV": "The substrate's conduction edge less the Fermi level.", "hole_barrier_eV": "The Fermi level less the substrate's valence edge.", "work_of_separation_J_per_m2": "The energy to part the interface into two relaxed slabs, with the film still strained.", "shortest_distance_across_A": "The shortest distance between an atom of the substrate and one of the film.", "interface_dipole_eV": "How far joining raises the film's levels against the substrate's, from where a common vacuum level puts them.", "standard_errors": "Rough allowances for tied endings, a field in a slab, charge in r²SCAN's bands or a semimetal's gap on the k-mesh. They aren't statistical, and leave out the method's own error."}, "search": ["the learned potential PET-MAD, with D3's dispersion, relaxed 32 placings, and has a work of separation of 0.43 J/m² for this one", "HgCdTe₂(001) is made neutral by a partly filled outer plane, and ends, before relaxing and in 2 cells of its face, in Hg, Te₂ at 1.6 Å", "HgCdTe₂'s indices are on its ordered cell's axes, and its (001) is the (100) face of its parent zincblende"], "other_endings": [], "bonding": "shortest distance across 2.91 Å (In–Hg, the film's atom first); contacts within 1.17 times their covalent radii and 0.7 Å of both atoms' shortest: In–Hg 4.7 per nm² at 2.91–2.92 Å, In–Te 4.7 per nm² at 3.21–3.22 Å", "structure": {"cell_A": [[4.609, 4.609, 0.0], [-4.609, 4.609, 0.0], [0.0, 0.0, 50.4]], "symbols": "Hg Te Te Cd Cd Te Te Hg Hg Te Te Cd Cd Te Te Hg Hg Te Te Cd Cd Te Te Hg Hg Te Te Cd Cd Te Te Hg In In In In In In In In In In In In In In In In In In In In", "substrate_atoms": 32, "positions_from_the_learned_potential_A": [[0.0, 0.0, 7.23], [0.0, 6.58, 7.33], [-0.0, 2.63, 7.34], [-2.3, 6.91, 9.03], [2.3, 6.9, 9.04], [2.32, 4.6, 10.67], [-2.32, 4.6, 10.67], [0.0, 0.0, 12.32], [0.0, 4.61, 12.32], [-0.0, 6.91, 13.96], [0.0, 2.3, 13.96], [-2.3, 6.91, 15.59], [2.3, 6.91, 15.59], [2.3, 4.61, 17.22], [-2.3, 4.61, 17.22], [0.0, 0.0, 18.87], [0.0, 4.61, 18.87], [-0.0, 6.91, 20.52], [0.0, 2.3, 20.52], [-2.3, 6.91, 22.15], [2.3, 6.91, 22.15], [2.3, 4.61, 23.78], [-2.3, 4.61, 23.78], [0.0, 0.0, 25.43], [0.0, 4.61, 25.43], [-0.02, 6.9, 27.08], [0.02, 2.32, 27.08], [2.3, 2.31, 28.73], [2.3, 6.91, 28.65], [2.57, 4.65, 30.35], [-2.58, 4.57, 30.34], [-0.01, 4.62, 31.44], [1.15, 3.5, 43.17], [3.45, 3.49, 40.77], [1.15, 3.5, 38.37], [3.44, 3.55, 36.0], [1.05, 3.22, 33.74], [-1.16, 1.19, 43.17], [1.15, 1.19, 40.77], [-1.16, 1.19, 38.37], [-3.5, 5.71, 36.0], [3.36, 5.68, 33.31], [-1.16, 5.8, 43.17], [1.15, 5.8, 40.77], [-1.16, 5.8, 38.37], [1.17, 5.77, 35.91], [-1.08, 6.05, 33.72], [-3.46, 3.5, 43.17], [-1.16, 3.49, 40.77], [-3.46, 3.5, 38.37], [-1.24, 3.49, 35.9], [-3.39, 3.59, 33.29]], "relaxed_positions_A": [[0.0, 0.0, 7.23], [0.0, 6.58, 7.33], [-0.0, 2.63, 7.34], [-2.3, 6.91, 9.03], [2.3, 6.9, 9.04], [2.32, 4.6, 10.67], [-2.32, 4.6, 10.67], [0.0, 0.0, 12.32], [0.0, 4.61, 12.32], [0.0, 6.91, 13.96], [0.0, 2.3, 13.96], [-2.3, 6.91, 15.59], [2.3, 6.91, 15.59], [2.3, 4.61, 17.22], [-2.3, 4.61, 17.22], [0.0, 0.0, 18.87], [0.0, 4.61, 18.87], [0.0, 6.91, 20.52], [0.0, 2.3, 20.52], [-2.3, 6.91, 22.15], [2.3, 6.91, 22.15], [2.3, 4.61, 23.78], [-2.3, 4.61, 23.78], [0.0, 0.0, 25.43], [0.0, 4.61, 25.43], [-0.02, 6.9, 27.06], [0.01, 2.32, 27.06], [2.3, 2.31, 28.71], [2.3, 6.91, 28.66], [2.6, 4.64, 30.32], [-2.61, 4.58, 30.32], [-0.01, 4.6, 31.39], [1.16, 3.49, 43.28], [3.46, 3.49, 40.88], [1.16, 3.49, 38.48], [3.47, 3.53, 36.05], [1.06, 3.24, 33.73], [-1.14, 1.18, 43.28], [1.16, 1.18, 40.88], [-1.14, 1.19, 38.48], [-3.52, 5.74, 36.05], [3.33, 5.68, 33.28], [-1.14, 5.79, 43.28], [1.16, 5.79, 40.88], [-1.14, 5.8, 38.48], [1.16, 5.78, 35.98], [-1.09, 6.02, 33.71], [-3.45, 3.49, 43.28], [-1.14, 3.49, 40.88], [-3.45, 3.49, 38.48], [-1.23, 3.49, 35.98], [-3.38, 3.6, 33.27]], "largest_force_eV_per_A": 0.015}, "notes_on_the_results": {"known_limit": "Against measurements of liquid metals on crystals with a gap, this method's works of separation did worse than predicting no change. They are those of ideal, clean faces, and can be many times the measured ones, above all on diamond, SiC and nitrides. ", "warnings": ["HgCdTe₂'s bare levels, and so the dipole, are those of its partly filled plane, and may be far from a real surface's. So may the line-up, where the crystals hardly bond.", "The Fermi level has reached r²SCAN's own conduction band, whose carriers hold it back, so the barriers are less sure. The edges are read just behind the relaxed atoms.", "A negative barrier's size isn't reliable, since the edges were corrected after the charge had settled, and the k-mesh misses the band's extremum. It means that there is little or no barrier, and that the other is about the gap.", "Alone, the slab of HgCdTe₂ has rearranged, moving an atom of Hg by 1.5 Å. Its bare levels are that slab's, and the work is measured against it.", "The calculated cell of In differs in shape from its measured one by over 5%, so the fit and the strains may not be the real crystal's."]}, "run_times": ["structure search with the learned potential PET-MAD and D3 (52 atoms): 93 s on 16 vCPUs (Intel Xeon).", "r²SCAN+rVV10 potentials and edges of a bulk crystal in our DFT code (4 atoms): 4 s on 16 vCPUs (AMD EPYC).", "HSE06 band edges of a bulk crystal in our DFT code (4 atoms): 8 s on 16 vCPUs (AMD EPYC).", "r²SCAN+rVV10 relaxation of a slab in our DFT code, 3 runs (20 to 52 atoms): 23 to 320 s each on 16 vCPUs (AMD EPYC, Intel Xeon).", "r²SCAN+rVV10 single point of a slab in our DFT code, 3 runs (20 to 52 atoms): 18 to 260 s each on 16 vCPUs (AMD EPYC)."]}